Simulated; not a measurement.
{"formula": "Nd(S2O7)(HSO4)", "space_group": "P2_1/c", "property": "relaxed structure and formation energy", "method": {"name": "r²SCAN", "program": "our DFT code", "known_error": "On compounds of trivalent lanthanides with 4f in the core in our tests, it missed measured volumes by 1.5% and five formation enthalpies by 0.1 eV per atom on average. Its competing phases and elements may have used any of our builds. Put on one zero, their energies agreed within 0.13 meV per atom in nine of ten, but about one magnetic run in fifty ended in another state."}, "notes": ["A learned potential took the relaxation's first steps, and DFT finished it. No distortion of lower symmetry was looked for, except any that an order of spins or orbitals brings, so the crystal may be unstable against one.", "The hull is built from a list of measured and predicted phases of these elements, in the same method. Most of those were relaxed by a learned potential and then loosely by DFT, which in a few left the potential's cell as it was.", "A label such as S1 counts that element's sites, in the structure's order.", "Our list of phases has no other structure of this formula, so none was compared.", "Nd is calculated as trivalent, with its 4f electrons held in the core, so their moment and levels are left out. Its PAW file is pslibrary's, regenerated with an added f projector that was set by agreement with VASP.", "Holding 4f in the core leaves false steps in formation energy from one lanthanide to the next. In our tests against measurement, and relative to La₂O₃, the sesquioxides in plain r²SCAN are bound too weakly by 0.4 eV for each Pr, 0.25 for Nd and 0.1 for Sm, and too strongly by up to 0.1 for Tb to Er and 0.2 for Tm. Gd's and Lu's, with 4f in the valence, are 0.15 and 0.2 too weak on that scale. The steps are smaller in alloys. The energy above the hull mostly cancels these steps. A frozen 4f shell overstates the lanthanides' contraction. In our r²SCAN tests against measured cells, insulators' volumes were typically 2% too large with Pr or Nd and 1 to 2% too small with Dy to Tm, against 0.5% too large with Y, La or Lu.", "The gap in r²SCAN is usually too narrow, but the 4f levels that are left out, above all Pr's and Tb's, can really lie inside a wide gap, and make the real one narrower still."], "structure": {"cell": {"a": 8.575, "b": 10.596, "c": 11.906, "beta": 125.91}, "sites": [["Nd", "4e", 0.2427, 0.1719, 0.2248], ["H", "4e", 0.256, 0.5781, 0.3163], ["S", "4e", 0.1538, 0.0581, 0.8899], ["S", "4e", 0.2276, 0.688, 0.0816], ["S", "4e", 0.3541, 0.0601, 0.5745], ["O", "4e", 0.0372, 0.5012, 0.6827], ["O", "4e", 0.0907, 0.7299, 0.4696], ["O", "4e", 0.1512, 0.1625, 0.8095], ["O", "4e", 0.1725, 0.6458, 0.1686], ["O", "4e", 0.2208, 0.5642, 0.9957], ["O", "4e", 0.2318, 0.0938, 0.0316], ["O", "4e", 0.2527, 0.1321, 0.6161], ["O", "4e", 0.2971, 0.5422, 0.4071], ["O", "4e", 0.3559, 0.1183, 0.4656], ["O", "4e", 0.4239, 0.735, 0.1564], ["O", "4e", 0.4603, 0.5149, 0.8093]], "relaxed_in": "r²SCAN", "before_relaxation": {"source": "a calculated one from the Materials Project", "space_group": "P2_1/c", "cell": {"a": 8.681, "b": 10.721, "c": 11.991, "beta": 126.36}, "sites": [["Nd", "4e", 0.2416, 0.1723, 0.2265], ["H", "4e", 0.2654, 0.5768, 0.3291], ["S", "4e", 0.1518, 0.0608, 0.8921], ["S", "4e", 0.2324, 0.6898, 0.0835], ["S", "4e", 0.3539, 0.0599, 0.5762], ["O", "4e", 0.0364, 0.5006, 0.6834], ["O", "4e", 0.0908, 0.7304, 0.4709], ["O", "4e", 0.149, 0.1641, 0.8112], ["O", "4e", 0.1892, 0.6512, 0.178], ["O", "4e", 0.2174, 0.5635, 0.9963], ["O", "4e", 0.2247, 0.0982, 0.0327], ["O", "4e", 0.2559, 0.1318, 0.6199], ["O", "4e", 0.303, 0.537, 0.4176], ["O", "4e", 0.3523, 0.118, 0.4661], ["O", "4e", 0.4272, 0.7363, 0.1503], ["O", "4e", 0.4594, 0.5141, 0.8085]]}}, "values": {"formation_energy_eV_per_atom": -1.814, "energy_above_hull_meV_per_atom": 0, "band_gap_eV": 6.25, "gap_is_direct": false, "least_direct_gap_eV": 6.28, "density_g_per_cm3": 3.16, "volume_Å3_per_atom": 13.69, "magnetic_order_without_4f_moments": "none", "dimensions_of_bonding": 3, "is_polar": false, "nearest_neighbours_Å": {"H–O": 1.0, "S–O": 1.44, "Nd–O": 2.38}, "neighbours": {"Nd": "8 O at 2.38 to 2.49 Å", "H": "1 O at 1.00 Å, facing 1 O at 1.63 Å (O–H···O 174°)", "S1": "4 O (2 at 1.45, 1 at 1.46 and 1 at 1.54 Å)", "S2 and S3": "4 O (3 at 1.44 to 1.45 and 1 at 1.63 to 1.64 Å)", "O1, O2, O3, O6, O7, O9, O10 and O11": "1 S at 1.44 to 1.46 Å and 1 Nd at 2.38 to 2.49 Å", "O4": "1 S at 1.44 Å", "O5": "2 S at 1.63 and 1.64 Å (122° apart)", "O8": "1 H at 1.00 Å and 1 S at 1.54 Å"}, "lowest_mixture_of_other_formulas": [{"formula": "Nd2(SO4)3", "space_group": "C2/c", "share_of_atoms": 0.531, "formation_energy_eV_per_atom": -2.309, "structure_is_from": "the Materials Project"}, {"formula": "SO3", "space_group": "P2_1/c", "share_of_atoms": 0.25, "formation_energy_eV_per_atom": -1.117, "structure_is_from": "the Materials Project"}, {"formula": "H2SO4", "space_group": "C2/c", "share_of_atoms": 0.219, "formation_energy_eV_per_atom": -1.193, "structure_is_from": "the Materials Project"}], "energy_above_that_mixture_meV_per_atom": -47}, "notes_on_the_results": {"notes": ["Through its 8 O, Nd shares corners with 8 S. Through its 4 O, S1 shares corners with 3 Nd. Through its 4 O, S2 shares corners with 2 Nd and 1 S (S–O–S 122°). Through its 4 O, S3 shares corners with 3 Nd and 1 S (S–O–S 122°).", "The formation energy is relative to double hcp Nd, H₂ molecules, orthorhombic S₈ and O₂ molecules.", "The relaxed crystal is itself among the listed phases, one from the Materials Project, and the Materials Project or the COD lists a sample in its space group.", "No moments survive from a start with parallel spins.", "The band gap is indirect, from a point near k = (0.31, 0, 0.12) to a point near k = (0.11, 0, −0.32). At their nearest, the two edges' k-points lie 0.30 Å⁻¹ apart. The least direct gap lies at a point near k = (0, 0, 0.22). Here k is in the reciprocal axes of the conventional cell."]}, "run_times": {"relaxation_and_ground_state": ["The learned potential PET-OMat, first guess at the structure, which DFT may not use (64 atoms): 17 s on 4 vCPUs (AMD EPYC).", "Our DFT code, r²SCAN single point, 2 runs (64 atoms): 15 s (12 k-points, spin-polarised) and 25 s (48 k-points) on 16 vCPUs (AMD EPYC).", "Our DFT code, r²SCAN relaxation (64 atoms, 12 k-points, 11 steps): 30 s on 16 vCPUs (AMD EPYC).", "Our DFT code, r²SCAN single point with band energies, 3 runs (64 atoms, 12 k-points): from 29 s (bands at 33 k-points) to 37 s (bands at 56 k-points) on 16 vCPUs (AMD EPYC), summing to 96 s.", "Together these used 45 vCPU-minutes."]}}